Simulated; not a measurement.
{"formula": "InP", "crystal": "InP", "space_group": "F-43m", "property": "how much a point defect lowers the lattice thermal conductivity", "of": {"defect": "F on P's site", "site": "4c (0.25, 0.25, 0.25)", "charge": 2, "unpaired_electrons": 0, "guest's_distance_from_that_site_in_r²SCAN_Å": 0.7, "masses_amu": {"F": 19.0, "P": 31.0}, "1e20_per_cm3_as_percent_of_the_atoms": 0.26}, "series": ["Defects on P's site in InP, at a charge of +2, as scatterers of heat", "F on P's site in InP, at each charge, as a scatterer of heat", "F on P's site in different crystals, at a charge of +2, as a scatterer of heat"], "method": {"programs": "VASP 6.6.1 for the forces, phono3py 4.13 for three-phonon scattering and the Boltzmann equation, FourPhonon 1.3 for four-phonon scattering, and our own scripts for the sum over the three lowest branches, isotope scattering (by Tamura's formula), relaxations, force constants and T-matrix", "steps": ["The defect's spin and starting structure were taken from a separate search of ours in VASP, among several structures. By that search's energies in r²SCAN+rVV10, set against HSE06's band edges, this is its stable charge for Fermi levels from 0 to 0.57 eV above the valence-band top, in a gap of 1.42 eV.", "It was relaxed in r²SCAN in supercells of 64 and 216 sites, and from r²SCAN's structure in HSE06 and in PBEsol in 64, each at that method's own lattice constants, in a uniform background charge. Since one k-point can distort a defect in the small supercell, r²SCAN relaxed it there with 4 symmetric ones, and the force that one alone then leaves was taken out of the other two methods' relaxations. Its distances and stretching constants are given for the large supercell in r²SCAN, and for the small one in the other two.", "In each of those, force constants were calculated for the guest and its first neighbours, and for any far-moved or spin-bearing atoms and their neighbours, by moves of ±0.02 Å, with symmetry used for equivalent atoms. In r²SCAN's small supercell that was done for the nearest 17 atoms, out to about the second neighbours, and every method takes the outer ones' part from there. HSE06 and PBEsol take the change from the small supercell to the large one from r²SCAN. Further out, to about 12 Å, the change in the force constants comes from the defect's strain and the pure crystal's third-order constants.", "Each phonon's rate of scattering is the T-matrix's, which holds to all orders for one defect in an endless crystal (after Mingo and others, 2010). It's averaged over the defect's orientations, multiplied by the concentration, and added to the phonon's other rates. A rate that is given for a frequency is a weighted mean over the phonons within about 12% of it, each scaled to it as the fourth power (or within about 20% and as the square, for the pure crystal's). So near a sharp resonance it can be far from the rate at that very frequency. Mass and bonds interfere, so their separate parts don't add up to the whole. A resonance here is a frequency at which one scattering channel's phase shift rises through an odd multiple of π/2, where that channel scatters as strongly as it can. It may be sharp or very broad, and is counted only if the shift goes on by at least 0.1π before it falls back. The shifts are found with the crystal's spectrum smoothed over about 0.2% of its highest frequency, so a resonance that needs a sharper feature of that spectrum, such as a flat band's edge, isn't counted. In 200 tests on coarser grids of frequencies and wavevectors, 96% gave the same result within 3%. In the others the lowest resonance moved by up to 60%, or was found on only one grid.", "The pure crystal was relaxed in each method, at 0 K and with no thermal expansion. HSE06's was relaxed in r²SCAN with the hybrid's change in the forces and stress added, as found in a supercell of 64 atoms.", "Its harmonic force constants come from moving each atom by ±0.02 Å, in r²SCAN in a supercell of 216 atoms. HSE06's and PBEsol's are those, plus the method's own difference from r²SCAN in 64 atoms. Each supercell has one k-point, away from Γ, and a cutoff of 420 eV. The host's In has its d shell in the PAW core. The dipoles' long-range part has VASP's Born charges in PBEsol, and the electronic permittivity in r²SCAN from our DFT code. It's multiplied by 1.01 in HSE06 and 0.87 in PBEsol, as fitted to their distant force constants.", "Its third- and fourth-order constants were fitted to the forces in small, randomly shaken supercells, in r²SCAN and in PBEsol. HSE06 has no fit of its own. It takes r²SCAN's, with the third order multiplied by 1.04, the ratio of the two methods' cubic forces in one shaken supercell.", "The conductivity is the lattice's alone, with three-phonon, four-phonon and natural isotope scattering, and is a mean over directions unless one is named. Relaxation times were summed over a mesh of 29,791 wavevectors, except in the three lowest branches, which our own script summed over 6,000 distinct ones that crowd towards Γ. There the three- and four-phonon rates are interpolated, with the three-phonon ones near Γ calculated on meshes two and four times as fine. For longer waves than were calculated, both are taken to fall as the square of the frequency. What the full solution of the Boltzmann equation adds to the relaxation times' result was taken from a mesh of 9,261 wavevectors, and the tunnelling between branches was added."], "known_error": "This method missed our pass mark against measurements at 300 K. For 11 impurities that give few free carriers, r²SCAN's added thermal resistivity is typically off by a factor of 1.6, either way, where the mark was 1.5. The worst three are off by 2.5 to 3, and the conductivity itself typically by 22%. Of 21 pairs of their samples that differ clearly, 15 are in the right order. A twelfth impurity gave no result. It's much worse for dopants that give free carriers. For five in Si, 3C-SiC and GaN, the measured added resistivity is typically four times r²SCAN's, and can be far more, probably because the carriers' own scattering is left out. So these values aren't those of a crystal with that many free carriers. The change in the force constants is cut off beyond the nearest atoms, in every method alike. Against r²SCAN's own forces for a frozen sound wave, on ten dopants, that put the bonds' part of the scattering off by about 10% in the middle of the acoustic band, and by a typical factor of 1.5 (2.7 at worst) at the lowest frequencies tested, either way. Against published calculations of 12 defects, r²SCAN's added resistivity is within 40% for nine. For three shallow dopants it's about two to four times smaller than theirs, which we haven't explained."}, "results": {"r²SCAN": {"mean_conductivity_at_300_K_without_free_carriers_W_per_m_K": {"pure": 63.4, "1e17 per cm³": 61.2, "1e18 per cm³": 51.4, "1e19 per cm³": 32.0, "1e20 per cm³": 13.5, "1e21 per cm³": 4.23}, "defects_per_cm3_that_lower_it_by": {"a tenth": 3.7e+17, "half": 1e+19}, "with_1e20_defects_per_cm3": {"fall_at_300_K_percent": 79, "added_thermal_resistivity_at_300_K_m_K_per_kW": 58, "conductivity_at_300_K_with_part_of_the_scattering_W_per_m_K": {"the change of mass alone": 61.9, "the change of the bonds alone": 13.5}, "other_conductivities_W_per_m_K": {"at 200 K": {"pure": 114, "with_defects": 17.5}, "at 400 K": {"pure": 41.8, "with_defects": 11.2}, "at 600 K": {"pure": 23.1, "with_defects": 8.37}, "with boundaries that limit free paths to 20 nm, at 300 K": {"pure": 5.05, "with_defects": 3.23}, "with boundaries that limit free paths to 100 nm, at 300 K": {"pure": 14.2, "with_defects": 5.51}, "with boundaries that limit free paths to 1000 nm, at 300 K": {"pure": 36.9, "with_defects": 7.95}}, "below_which_half_of_the_heat_is_carried_by_relaxation_times_at_300_K": {"frequency_THz": {"pure": 1.5}, "free_path_nm": {"pure": 620}}, "mean_scattering_rates_of_phonons_at_300_K_per_ns": {"0.5 THz": {"by_their_mass_alone": 0.00055}, "1 THz": {"by_their_mass_alone": 0.011, "in_the_pure_crystal": 5.0}, "1.5 THz": {"by_their_mass_alone": 0.091, "in_the_pure_crystal": 5.9}, "2 THz": {"by_their_mass_alone": 0.47, "in_the_pure_crystal": 20}}}, "lowest_resonance": {"frequency_THz": 1.2}, "the_guest's_neighbours": [{"to": "2 In", "distance_Å": 2.27, "stretching_constant_eV_per_Å2": 2.5}, {"to": "1 In", "distance_Å": 3.43, "stretching_constant_eV_per_Å2": -0.6}, {"to": "1 In", "distance_Å": 3.56, "stretching_constant_eV_per_Å2": -0.5}], "P's_neighbours_in_the_pure_crystal": [{"to": "4 In", "distance_Å": 2.58, "stretching_constant_eV_per_Å2": 5.6}], "principal_stiffnesses_against_moving_that_atom_alone_eV_per_Å2": {"F": [1.2, 2.4, 5.6], "P in the pure crystal": [10.5, 10.5, 10.5]}}, "HSE06": {"mean_conductivity_at_300_K_without_free_carriers_W_per_m_K": {"pure": 70.2, "1e17 per cm³": 67.9, "1e18 per cm³": 57.0, "1e19 per cm³": 35.3, "1e20 per cm³": 15.3, "1e21 per cm³": 4.94}, "defects_per_cm3_that_lower_it_by": {"a tenth": 3.9e+17, "half": 1e+19}, "with_1e20_defects_per_cm3": {"fall_at_300_K_percent": 78, "added_thermal_resistivity_at_300_K_m_K_per_kW": 51, "conductivity_at_300_K_with_part_of_the_scattering_W_per_m_K": {"the change of mass alone": 68.5, "the change of the bonds alone": 15.1}, "other_conductivities_W_per_m_K": {"at 200 K": {"pure": 124, "with_defects": 19.9}, "at 400 K": {"pure": 46.4, "with_defects": 12.6}, "at 600 K": {"pure": 26.5, "with_defects": 9.39}, "with boundaries that limit free paths to 20 nm, at 300 K": {"pure": 5.17, "with_defects": 3.29}, "with boundaries that limit free paths to 100 nm, at 300 K": {"pure": 14.8, "with_defects": 5.75}, "with boundaries that limit free paths to 1000 nm, at 300 K": {"pure": 39.8, "with_defects": 8.64}}, "below_which_half_of_the_heat_is_carried_by_relaxation_times_at_300_K": {"frequency_THz": {"pure": 1.6}, "free_path_nm": {"pure": 690}}, "mean_scattering_rates_of_phonons_at_300_K_per_ns": {"0.5 THz": {"by_their_mass_alone": 0.00049, "in_the_pure_crystal": 1.1}, "1 THz": {"by_their_mass_alone": 0.0093, "in_the_pure_crystal": 4.9}, "1.5 THz": {"by_their_mass_alone": 0.07, "in_the_pure_crystal": 4.6}, "2 THz": {"by_their_mass_alone": 0.39, "in_the_pure_crystal": 17}}}, "lowest_resonance": {"frequency_THz": 1.4}, "the_guest's_neighbours": [{"to": "2 In", "distance_Å": 2.26, "stretching_constant_eV_per_Å2": 2.2}, {"to": "2 In", "distance_Å": 3.52, "stretching_constant_eV_per_Å2": -0.5}], "P's_neighbours_in_the_pure_crystal": [{"to": "4 In", "distance_Å": 2.56, "stretching_constant_eV_per_Å2": 5.8}], "principal_stiffnesses_against_moving_that_atom_alone_eV_per_Å2": {"F": [1.3, 2.5, 5.3], "P in the pure crystal": [10.9, 10.9, 10.9]}}, "PBEsol": {"mean_conductivity_at_300_K_without_free_carriers_W_per_m_K": {"pure": 52.4, "1e17 per cm³": 50.8, "1e18 per cm³": 43.3, "1e19 per cm³": 27.2, "1e20 per cm³": 11.8, "1e21 per cm³": 3.87}, "defects_per_cm3_that_lower_it_by": {"a tenth": 4.3e+17, "half": 1.1e+19}, "with_1e20_defects_per_cm3": {"fall_at_300_K_percent": 78, "added_thermal_resistivity_at_300_K_m_K_per_kW": 66, "conductivity_at_300_K_with_part_of_the_scattering_W_per_m_K": {"the change of mass alone": 51.2, "the change of the bonds alone": 11.8}, "other_conductivities_W_per_m_K": {"at 200 K": {"pure": 97.6, "with_defects": 15.5}, "at 400 K": {"pure": 34.2, "with_defects": 9.67}, "at 600 K": {"pure": 18.5, "with_defects": 7.08}, "with boundaries that limit free paths to 20 nm, at 300 K": {"pure": 4.65, "with_defects": 3.02}, "with boundaries that limit free paths to 100 nm, at 300 K": {"pure": 12.4, "with_defects": 5.0}, "with boundaries that limit free paths to 1000 nm, at 300 K": {"pure": 30.6, "with_defects": 6.94}}, "below_which_half_of_the_heat_is_carried_by_relaxation_times_at_300_K": {"frequency_THz": {"pure": 1.4}, "free_path_nm": {"pure": 630}}, "mean_scattering_rates_of_phonons_at_300_K_per_ns": {"0.5 THz": {"by_their_mass_alone": 0.00064, "in_the_pure_crystal": 1.5}, "1 THz": {"by_their_mass_alone": 0.013, "in_the_pure_crystal": 4.5}, "1.5 THz": {"by_their_mass_alone": 0.14, "in_the_pure_crystal": 9.6}, "2 THz": {"by_their_mass_alone": 0.53, "in_the_pure_crystal": 27}}}, "lowest_resonance": {"frequency_THz": 1.0}, "the_guest's_neighbours": [{"to": "2 In", "distance_Å": 2.26, "stretching_constant_eV_per_Å2": 2.6}, {"to": "2 In", "distance_Å": 3.46, "stretching_constant_eV_per_Å2": -0.5}], "P's_neighbours_in_the_pure_crystal": [{"to": "4 In", "distance_Å": 2.57, "stretching_constant_eV_per_Å2": 5.6}], "principal_stiffnesses_against_moving_that_atom_alone_eV_per_Å2": {"F": [1.1, 2.5, 5.5], "P in the pure crystal": [10.2, 10.2, 10.2]}}}, "structure": {"host": {"cell_in_Å": {"r²SCAN": {"a": 5.947}, "HSE06": {"a": 5.922}, "PBEsol": {"a": 5.932}}, "sites_in_r²SCAN": [["In", "4a", 0.0, 0.0, 0.0], ["P", "4c", 0.25, 0.25, 0.25]], "starting_structure": "a measured one from the Crystallography Open Database"}, "the_guest's_place_in_r²SCAN_as_fractions_of_the_cell": [0.259, 0.133, 0.243], "nearby_atoms_in_r²SCAN_in_Å_from_the_guest_with_x_along_a_and_y_in_the_plane_of_a_and_b": [["F", 0.0, 0.0, 0.0], ["In", 1.42, -0.92, 1.5], ["In", -1.51, -0.91, -1.43], ["In", 1.71, 2.43, -1.71], ["In", -1.82, 2.46, 1.81], ["P", 2.93, -2.29, 0.0], ["P", 0.0, -2.29, -2.94], ["P", -0.1, -2.28, 3.01], ["P", -3.02, -2.28, 0.09], ["P", 2.84, 0.7, 2.93], ["P", -2.94, 0.7, -2.85], ["P", 2.96, 0.66, -2.97], ["In", 1.45, -3.82, -1.46], ["P", -3.06, 0.66, 3.05], ["In", -1.55, -3.82, 1.55]]}, "notes": {"on all the methods": ["These values are for this defect alone, spread at random, with no clusters or precipitates. The higher concentrations may be far more than the crystal can dissolve.", "A charged defect comes with free carriers or with other defects that balance its charge, and their own scattering is left out, as is any heat that carriers conduct. For a shallow dopant, the free carriers can scatter more than the dopant does.", "The charge's pull on the ions is included only within the supercell. In 16 tests in r²SCAN, carrying it on to 11 Å by Coulomb's law typically raised the added resistivity by about 10% (from −4 to +21%), so it's probably a little low here, unless other charges screen that pull. The rates at the lowest frequencies typically rose by half, and at most nearly threefold, while some others fell. In 56 more tests it moved the lowest resonance by over 10% in about a tenth, and at most by a factor of two.", "In r²SCAN the guest has moved 0.7 Å off the site of the P that it replaces, so it isn't a plain substitution.", "Spin–orbit coupling is left out.", "In r²SCAN, the added resistivity at 1e20 per cm³ changes by 3.2% without the finest mesh of wavevectors, by relaxation times, and by 2% if the second neighbours' own force constants come from the strain alone.", "The pure crystal's own force constants and scattering rates were calculated once beforehand, in 161 core-hours, which the runs below leave out.", "VASP prints its BRMIX warning once in a charged cell's first, rough run, since that starts from neutral atoms' density. That one is harmless."], "on r²SCAN": ["One distortion of the atoms around the defect is nearly unstable, with 3.8% of its stiffness in the pure crystal. Small errors in the force constants then matter much, so these values are rough."], "on HSE06": ["One distortion of the atoms around the defect is nearly unstable, with 4.6% of its stiffness in the pure crystal. Small errors in the force constants then matter much, so these values are rough."], "on PBEsol": ["The guest is held so loosely that it would move by 0.22 Å (root mean square) along its softest direction at 300 K, against 0.11 Å in the pure crystal. Harmonic force constants describe that poorly, so these values are rough."]}, "run_times": ["r²SCAN relaxation in VASP, 2 runs (64 to 216 atoms): 828 to 1,492 s each on 32 vCPUs (Intel Xeon).", "r²SCAN relaxation in VASP (64 atoms): 94 s on 16 vCPUs (AMD EPYC).", "r²SCAN force constants in VASP, 2 runs (64 atoms): 245 to 2,167 s each on 16 vCPUs (AMD EPYC).", "the change in the force constants, and the supercell's stability, 4 runs: 1 to 3 s each on 4 vCPUs (AMD EPYC, Intel Xeon).", "r²SCAN force constants in VASP, 8 runs (216 atoms): 1,214 to 2,153 s each on 32 vCPUs (AMD EPYC, Intel Xeon).", "the T-matrix, and the Boltzmann equation in phono3py, 3 runs: 281 to 410 s each on 16 vCPUs (AMD EPYC, Intel Xeon).", "the scattering's phase shifts, for any resonances, 3 runs: 59 to 65 s each on 16 vCPUs (AMD EPYC).", "HSE06 relaxation in VASP (64 atoms): 509 s on 16 vCPUs (Intel Xeon).", "HSE06 force constants in VASP, 2 runs (64 atoms): 1,562 to 2,288 s each on 16 vCPUs (Intel Xeon).", "PBEsol relaxation in VASP (64 atoms): 144 s on 16 vCPUs (AMD EPYC).", "PBEsol force constants in VASP (64 atoms): 411 s on 16 vCPUs (AMD EPYC)."]}